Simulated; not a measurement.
{"formula": "La2MoO5", "space_group": "P4/m", "property": "effective masses", "method": {"name": "r²SCAN+U without spin–orbit coupling or phonons, as the bare bands' conductivity masses, averaged over each edge's carriers at 300 K", "program": "The DFT code and BoltzTraP2 26.3.1"}, "notes": ["A carrier's mass is the harmonic mean over directions.", "The distance to the next band is the least at one k-point, among the states within 0.1 eV of the edge.", "The moments are held in their order, which a real crystal may have lost at 300 K. Another order, even of nearly the same energy, can halve or double a heavy mass.", "Values are capped at 50 mₑ. A heavier mass is only rough, and the interpolation's noise can make it far too light.", "These masses can depend strongly on the U, and with the same U two codes differed by a quarter in one of our tests. Real carriers in such a crystal may hop as small polarons, which are left out.", "The remaining notes are on the crystal's structure and ground state.", "The gap in r²SCAN+U may be too narrow, but a U on Mo or W can also open a gap in a crystal that is really a metal.", "r²SCAN+U can choose the wrong magnetic order, or give one to a crystal that really has none."], "caution": "Some of these results are doubtful; see the notes after them.", "values": {"electron_mass_mₑ": 32, "electron_masses_by_direction_mₑ": {"in the ab plane": "over 50", "along c": 17}, "electron_density_of_states_mass_mₑ": 7.6, "effective_density_of_conduction_states_at_300_K_per_cm3": 5.3e+20, "distance_to_the_next_conduction_band_of_its_spin_eV": 0.0, "hole_mass_mₑ": 3.9, "hole_masses_by_direction_mₑ": {"in the ab plane": "over 50", "along c": 1.4}, "hole_density_of_states_mass_mₑ": 7.5, "effective_density_of_valence_states_at_300_K_per_cm3": 5.1e+20, "distance_to_the_next_valence_band_of_its_spin_eV": 0.0}, "structure": {"cell": {"a": 12.619, "c": 6.167}, "sites": [["La", "4j", 0.0925, 0.268, 0], ["La", "4j", 0.2255, 0.6159, 0], ["La", "4k", 0.1091, 0.7947, 0.5], ["La", "4k", 0.297, 0.3913, 0.5], ["Mo", "2g", 0, 0, 0.1844], ["Mo", "2h", 0.5, 0.5, 0.1939], ["Mo", "4i", 0, 0.5, 0.2646], ["O", "4j", 0.1003, 0.4634, 0], ["O", "4k", 0.1043, 0.4627, 0.5], ["O", "8l", 0.0432, 0.145, 0.2725], ["O", "8l", 0.0514, 0.6385, 0.2388], ["O", "8l", 0.2429, 0.2568, 0.2475], ["O", "8l", 0.3504, 0.5436, 0.2626]], "relaxed_in": "r²SCAN+U (U = 2.7 eV on Mo)", "starting_structure": "a calculated one from the Open Quantum Materials Database"}, "ground_state": {"method": "r²SCAN+U", "program": "dft", "energy_above_hull_meV_per_atom": 49, "magnetic_order": "antiferromagnetic"}, "notes_on_the_results": {"notes": ["Electrons: 56 mₑ in the ab plane and 17.3 along c, with a harmonic mean of 32.1. Their density-of-states mass, with all bands and valleys, is 7.63 mₑ. At the edge's own wavevector, the next band of its spin lies 0.04 eV higher. Among the states within 0.1 eV of the edge, that vertical distance falls to zero.", "Holes: 110 mₑ in the ab plane and 1.35 along c, with a harmonic mean of 3.94. Their density-of-states mass, with all bands and valleys, is 7.48 mₑ. Two bands of one spin meet at the edge.", "The magnetic cell is twice as large as the crystal's primitive cell. That folds the bands, so the next band can be the same one, brought from another wavevector.", "The remaining notes are on the crystal's structure and ground state.", "A U works against bonds between atoms of Mo or W, and favours moments in their place: in our tests with r²SCAN, it removed the pairs of MoO₂'s measured structure, and took the real La₂Mo₂O₇ from 9 to 67 meV per atom above the hull. This crystal has such bonds, so its energy above the hull is probably too high. Here such atoms have moments and lie near enough to bond, so those moments, the structure and any gap may be false."], "on_the_method": {"known_error": "We have no test on magnets or on bands as narrow as its electrons' and holes', whose masses depend strongly on the functional and the U, and whose real carriers often hop as small polarons."}}, "run_times": {"this_property": ["r²SCAN+U single point with band energies, 9 runs (128 atoms, 3×3×3 k-mesh, spin-polarised): from 7.4 min (bands at 9 k-points) to 39 min (bands at 104 k-points) on 16 vCPUs (AMD EPYC), summing to 4.1 h.", "BoltzTraP2, band interpolation and Boltzmann transport (128 atoms, 34 bands, 114 irreducible k-points): 3 s on 4 vCPUs (AMD EPYC).", "Together these used 66 vCPU-hours."]}}